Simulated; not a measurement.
{"step": "HCOOH* + Br* → HCOO* + HBr*", "face": "Mo(111)", "about": "Part of a network of reactions for the thermal atomic layer deposition of Mo on itself. The slab was cut from the crystal at rev-vdW-DF2's lattice (a = 3.149 Å), and is 9.7 Å thick, with its lowest 50% of atoms held. In rev-vdW-DF2 its surface energy is 8% above that of the lowest face that was tried, (110). In rev-vdW-DF2's tests of this slab with Cl, CO and an adatom, a finer k-mesh than the energies' moved an energy of adsorption by up to 0.03 eV (1.5%), a wider cell (where the site was the same) by 0.010 eV (0.6%), and more held layers by 0.06 eV (3.7%), where the percentages are of those energies' mean size.", "method": "Plane-wave PAW DFT in our DFT code. rev-vdW-DF2 made the structures and vibrations, from starts that learned potentials proposed, and r²SCAN+rVV10, optB88-vdW and RPBE are single points on those structures. optB88-vdW is close kin to rev-vdW-DF2, so their agreement shows little, and RPBE has no dispersion, so it binds large fragments too weakly. A star marks what is adsorbed. Each fragment is alone in its cell on a clean face, where a film that grows is crowded and rough. Energies are electronic, with no zero-point energy unless they say so. The slab is Mo84, with its lowest 42 atoms held, in a cell of 1.20 nm² by 27.5 Å, with a dipole correction. Its k-mesh is 2×2 shifted for structures and 3×3 shifted for energies, which are extrapolated from a Gaussian smearing of 0.2 eV. Each energy had a search for lower electronic states. rev-vdW-DF2's also tested for a magnet, and the other methods have spin only where it found one. Wavenumbers are with the slab held still, so by the reduced mass the stretch of a bond to one of its atoms is too low, by up to about half where that atom is much the lighter. Reactants and products are each at their lowest found, and apart, from runs that aren't among those timed here. Atoms count as bonded within 1.22 times the sum of their covalent radii plus 0.1 Å, and hollows of different stacking aren't told apart.", "search": "The learned potential PET-MAD began 18 scans and 40 guesses with the bonds half made, and refined the lowest, which it also tried at 24 other places. Another learned potential climbed from 32 copies of the lowest tops. DFT tried 2 of the lowest paths, and a lower one may exist. Moves between sites and conformers are taken to be faster than the step. One calculator jumped between all these structures, which is the likely cause of any warning on its trajectory's energy.", "known_errors": ["Against 15 barriers of small molecules on Ru, Rh, Ir and NiAl, derived from measurements (three are those of functionals that match molecular beams, one of them RPBE), the mean absolute error was 0.41 eV (46% of the mean size) in rev-vdW-DF2, 0.50 (55%) in r²SCAN+rVV10, 0.35 (39%) in optB88-vdW and 0.16 (18%) in RPBE. On average rev-vdW-DF2 put the 7 from the gas 0.56 eV (77%) too low, the 5 splittings on the surface 0.29 eV (31%) too low and the 3 recombinations 0.28 eV (22%) too high. In rev-vdW-DF2, 29 differences between them of over 0.2 eV (0.87 on average) were 58% off, and 86% had the right sign. So rev-vdW-DF2 missed our pass mark (0.2 eV and 25%, with differences under 50% off and 85% right in sign). RPBE met it. Trends between faces are barely tested. No measured case had a halogen, a precursor or a large ligand, or was on Mo or a silicide.", "A random 162 steps were searched again on PET-MAD alone, about three times as hard and from another seed. In rev-vdW-DF2 its top was over 0.1 eV lower (about 14% of a typical barrier) in 24, and that much higher in 11. Only 10 of the lower ones were converged saddles that lead to the products, and those were at most 0.5 eV lower.", "As a test of the program alone, VASP made r²SCAN+rVV10 single points on the same structures for 1099 steps of smaller fragments without spin. Its barriers differed from our DFT code's by a mean 0.004 eV (0.6% of their mean size), and by at most 0.03."], "outcome": "On the lowest proposed path DFT couldn't converge this step's saddle, so the barrier is only an estimate, which may be too high or too low. The top is no stationary point: DFT relaxed it with its reacting coordinates held where PET-MAD's path was highest, and with springs on any other bond within the adsorbate that was about to part. Its distances from the slab were held too, as a first relaxation slid away from that point or was otherwise unsound. ", "reaction_energy_eV": {"rev-vdW-DF2": 1.43, "r²SCAN+rVV10": 1.6, "optB88-vdW": 1.41, "RPBE": 1.28, "range": "0.32 eV, 22% of their mean size (0.19 eV without RPBE)", "signs": "agree"}, "in_rev-vdW-DF2": {"apart": {"HCOOH*": "O to 1 Mo (×2); C to 2 Mo", "Br*": "Br to 3 Mo", "HBr*": "Br to 1 Mo", "HCOO*": "O to 2 Mo; O to 1 Mo"}, "at_the_top": {"bonds_to_the_slab_Å": {"O1–Mo(s)": [2.23, 2.24], "O4–Mo(s)": [2.14], "Br6–Mo(s)": [2.99, 3.07]}, "own_bonds_Å": {"O1–C2": 1.29, "C2–H3": 1.1, "C2–O4": 1.26, "H5–Br6": 1.48}, "bader_charge_e": -0.91, "bader_charges_e": {"O1": -1.21, "C2": 1.54, "H3": 0.08, "O4": -1.18, "H5": 0.06, "Br6": -0.2}, "work_function_eV": {"clean": 4.27, "with_it": 3.69}, "d_band_centre_of_the_bonded_atoms_when_clean_eV": -0.11, "largest_move_of_a_slab_atom_Å": 0.12, "wavenumbers_cm-1": "141i 37i 41 57 75 128 187 246 281 288 308 726 914 1237 1322 1479 2015 2970", "structure_Å": "O1 0.00 0.00 1.40; C2 0.72 0.66 2.25; H3 0.94 0.17 3.21; O4 1.15 1.82 2.04; H5 4.86 2.18 3.36; Br6 5.42 1.94 2.01; Mo(s) -0.42 0.74 -0.66; Mo(s) 0.44 -1.72 0.05; Mo(s) 1.27 2.74 0.11; Mo(s) 5.49 4.18 0.02; Mo(s) 4.63 -0.25 0.02"}}, "run_times": ["a search for a fragment's poses with the learned potential PET-MAD (89 atoms): 420 s on 16 vCPUs (AMD EPYC).", "a search for a step's saddles with the learned potential PET-MAD (90 atoms): 2,801 s on 16 vCPUs (Intel Xeon).", "rev-vdW-DF2 search for a saddle and its ends in our DFT code, with the learned potential PET-MAD choosing the steps, 3 runs (90 atoms): 1,014 to 9,709 s each on 16 vCPUs (AMD EPYC, Intel Xeon).", "rev-vdW-DF2 relaxation of a slab in our DFT code (84 atoms): 71 s on 16 vCPUs (Intel Xeon).", "rev-vdW-DF2 single point on a slab in our DFT code, with a search for lower electronic states, 3 runs (84 to 90 atoms): 73 to 971 s each on 16 vCPUs (AMD EPYC, Intel Xeon).", "r²SCAN+rVV10 single point on a slab in our DFT code, with a search for lower electronic states, 2 runs (84 to 90 atoms): 220 to 498 s each on 16 vCPUs (AMD EPYC, Intel Xeon).", "optB88-vdW single point on a slab in our DFT code, with a search for lower electronic states, 2 runs (84 to 90 atoms): 70 to 147 s each on 16 vCPUs (AMD EPYC, Intel Xeon).", "RPBE single point on a slab in our DFT code, with a search for lower electronic states, 2 runs (84 to 90 atoms): 80 to 90 s each on 16 vCPUs (AMD EPYC, Intel Xeon).", "searches for saddles and their ends with a learned potential, and not DFT (90 atoms): 30 s on one shared H100.", "rev-vdW-DF2 relaxation of a held top in our DFT code, with the learned potential PET-MAD choosing the steps (90 atoms): 342 s on 16 vCPUs (Intel Xeon).", "rev-vdW-DF2 force constants of an adsorbate by finite differences in our DFT code (90 atoms): 919 s on 16 vCPUs (AMD EPYC)."]}